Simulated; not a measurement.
{"formula": "ZrSiO4", "space_group": "I4_1/a", "property": "point defect", "of": {"defect": "N on O's site"}, "method": {"name": "HSE06 supercell at one k-point, with the atoms held where r²SCAN left them after a search in PBEsol, and corrected for its size", "program": "VASP 6.6.1, with our DFT code for the band gap and the permittivities, and pydefect 0.10.1 for the correction", "known_error": "Only two deep acceptors' levels were checked, which were 0.06 and 0.13 eV deeper than measured."}, "notes": ["Charges from +3 to −1 were calculated, in a supercell of 96 atoms whose images lie 9.5 Å apart. There, at one mean-value k-point, away from Γ, VASP relaxed 15 defect structures with PBEsol, and then, with r²SCAN, the best at each charge that the defect held. A relaxation stops, often at its first step in the second functional, once it is predicted to gain under 4 meV more in the first or 8 meV in the second, and that gain is counted. One that runs out of steps may have up to 50 meV left. The size correction (after Kumagai and Oba) uses a static permittivity of 13.6 to 15.6 by axis.", "Only the nearest neighbours are listed, so longer bonds may be left out.", "The remaining notes are on the crystal's structure and ground state.", "The measured crystal that matches it was made under high pressure, and may be only metastable at normal pressure.", "A real form can lie above another if it is made at high pressure or temperature. DFT can also misrank two forms, as r²SCAN puts rutile above anatase, and hcp Co above bcc.", "The gap in r²SCAN is typically 20 to 30% too narrow, by our tests."], "caution": "Some of these results are doubtful; see the notes after them.", "values": {"host_band_gap_eV": 5.98, "stable_charges": [3, 2, 1, 0, -1], "transition_levels": [{"charges": "+3/+2", "above_valence_band_eV": 0.95, "below_conduction_band_eV": 5.03}, {"charges": "+2/+1", "above_valence_band_eV": 1.2, "below_conduction_band_eV": 4.78}, {"charges": "+1/0", "above_valence_band_eV": 1.53, "below_conduction_band_eV": 4.45}, {"charges": "0/-1", "above_valence_band_eV": 2.48, "below_conduction_band_eV": 3.5}]}, "structure": {"origin_choice": 2, "cell": {"a": 4.739, "c": 10.534}, "sites": [["Zr", "4a", 0, 0.25, 0.125], ["Si", "4b", 0, 0.25, 0.625], ["O", "16f", 0.1569, 0.0087, 0.2977]], "relaxed_in": "r²SCAN", "starting_structure": "a measured one from the Crystallography Open Database"}, "ground_state": {"method": "r²SCAN", "program": "our DFT code", "energy_above_hull_meV_per_atom": 69, "magnetic_order": "none"}, "notes_on_the_results": {"notes": ["VASP then ran HSE06 on five of the defect's structures and on the perfect cell, with the atoms held. Those are the states that were stable in r²SCAN or might become so, and the hybrid hasn't tested any other charge. The valence-band top is the perfect cell's highest level, moved by r²SCAN's step from its k-point to the true top, and the gap of 6.0 eV is HSE06's by our DFT code.", "As the Fermi level rises through the gap, the defect's charge goes from +3 to +2, then +1, then 0, then −1. (+3/+2) lies 0.95 eV above the valence-band top and 5.03 eV below the conduction-band bottom. (+2/+1) lies 1.20 eV above the valence-band top and 4.78 eV below the conduction-band bottom. (+1/0) lies 1.53 eV above the valence-band top and 4.45 eV below the conduction-band bottom. (0/−1) lies 2.48 eV above the valence-band top and 3.50 eV below the conduction-band bottom.", "Counting from the valence-band top, the study from r²SCAN's energies, in the same gap, has (+3/+2) at 0.96 eV; (+2/+1) at 1.26 eV; (+1/0) at 1.30 eV; (0/−1) at 2.56 eV.", "At a charge of −1, it has 1 Si at 1.67 Å and 2 Zr at 2.07 to 2.16 Å, where O had 1 Si at 1.65 Å and 2 Zr at 2.15 to 2.27 Å. At a charge of 0, with one unpaired electron and 72% of the atoms' spin on one N, it has 1 Si at 1.72 Å and 2 Zr at 2.18 to 2.24 Å, where O had 1 Si at 1.65 Å and 2 Zr at 2.15 to 2.27 Å. At a charge of +1, it has 1 O at 1.52 Å, 1 Si at 1.79 Å and 2 Zr at 2.22 to 2.27 Å, where O had 1 Si at 1.65 Å and 2 Zr at 2.15 to 2.27 Å, and one O atom has moved 0.9 Å towards the defect's site. At a charge of +2, with one unpaired electron and 82% of the atoms' spin on one N and one O, it has 1 O at 1.36 Å, 1 Si at 1.83 Å and 1 Zr at 2.22 Å, where O had 1 Si at 1.65 Å and 2 Zr at 2.15 to 2.27 Å (of which 1 Zr is now 2.50 Å away), and lies 0.3 Å off the site, and one O atom has moved 1.0 Å towards the defect's site. At a charge of +3, it has 1 O at 1.28 Å and 1 Zr at 2.22 Å, where O had 1 Si at 1.65 Å and 2 Zr at 2.15 to 2.27 Å (of which 1 Zr is now 2.92 Å away and 1 Si is now 2.07 Å away), and lies 0.6 Å off the site, and one O atom has moved 1.2 Å towards the defect's site.", "At a charge of +3, HSE06 leaves a force of 1.5 eV/Å, net of any in the perfect cell, on an atom, so that state might gain up to some tenths of an eV by relaxing.", "HSE06 often makes so wide a gap too narrow, by a few tenths of an eV or, in the widest, by over 2 eV, so levels may lie further from one edge or both than is given, and one just inside the true gap may be missed.", "The remaining notes are on the crystal's structure and ground state.", "The crystal lies 69 meV per atom above another structure of this formula, a measured one (COD 9005518) in space group I4_1/amd."]}, "run_times": {"this_property": ["Our DFT code, r²SCAN single point (12 atoms, 75 k-points): 5 s on 4 vCPUs (AMD EPYC).", "Our DFT code, HSE06 single point with band energies (12 atoms, 4×4×4 k-mesh, bands at 2 k-points): 21 s on 16 vCPUs (AMD EPYC).", "Our DFT code, r²SCAN single point with band energies (12 atoms, 147 k-points, bands at 4 k-points): 6 s on 4 vCPUs (AMD EPYC).", "Our DFT code, r²SCAN DFPT Γ-point phonons, permittivity and Born charges with their ground state (12 atoms, 75 k-points, further k-points of its own for the field's response): 12 s on 16 vCPUs (AMD EPYC).", "pydefect, finite-size charge corrections, 20 runs: 2 to 4 s each on 4 vCPUs (AMD EPYC), summing to 51 s.", "Its runs, timed or not, include those on the perfect crystal, and the semilocal search for the defect's structures."]}}